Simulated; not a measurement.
{"formula": "Ga2PaBr6", "space_group": "R-3", "property": "effective masses", "method": {"name": "r²SCAN+rVV10 without spin–orbit coupling or phonons, as the bare bands' conductivity masses, averaged over each edge's carriers at 300 K", "program": "The DFT code and BoltzTraP2 26.3.1"}, "notes": ["A carrier's mass is the harmonic mean over directions.", "The distance to the next band is the least at one k-point, among the states within 0.1 eV of the edge.", "A density-of-states mass is that of one band with both spins which would hold as many carriers.", "The moments are held in their order, which a real crystal may have lost at 300 K. Another order, even of nearly the same energy, can halve or double a heavy mass.", "Values are capped at 50 mₑ. A heavier mass is only rough, and the interpolation's noise can make it far too light.", "In reality an actinide's 5f bands are much changed by spin–orbit coupling and by correlation, which are left out, so the figures for any edge that is made of them are only a rough guide.", "Coordinates of k are in the reciprocal axes of the conventional cell.", "The remaining notes are on the crystal's structure and ground state.", "Few compounds of Pa have been made, so a missing competing phase is likelier than usual.", "A partly filled 5f shell has several states in r²SCAN, and a calculation can end in one that is up to 0.1 eV per atom above the lowest, with another gap and another ranking of the magnetic orders.", "r²SCAN puts the filled 5f levels of protactinium too high and the empty ones too low, so the real gap may be much wider than r²SCAN's, as it was by 1.5 to 2 eV in our tests of three dioxides.", "With spin–orbit coupling a gap in r²SCAN+rVV10 is usually too narrow, so it needn't be nearer the real one than the gap without.", "r²SCAN+rVV10 can choose the wrong magnetic order, or give one to a crystal that really has none."], "caution": "Some of these results are doubtful; see the notes after them.", "structure": {"cell": {"a": 7.489, "c": 19.039}, "sites": [["Ga", "6c", 0, 0, 0.2081], ["Pa", "3a", 0, 0, 0], ["Br", "18f", 0.0035, 0.4103, 0.7542]], "relaxed_in": "r²SCAN+rVV10", "starting_structure": "a calculated one from the Alexandria database"}, "values": {"electron_mass_mₑ": 9.0, "electron_masses_by_direction_mₑ": {"in the ab plane": 12, "along c": 5.8}, "electron_density_of_states_mass_mₑ": 8.2, "effective_density_of_conduction_states_at_300_K_per_cm3": 5.9e+20, "conduction_bottom_at": "zone-boundary point k = (0.5, 0, 0.5)", "distance_to_the_next_conduction_band_of_its_spin_eV": 0.0, "distance_to_the_conduction_bottom_of_the_other_spin_eV": 0.44, "hole_mass_mₑ": "over 50", "hole_masses_by_direction_mₑ": {"in the ab plane": "over 50", "along c": 42}, "hole_density_of_states_mass_mₑ": 12, "effective_density_of_valence_states_at_300_K_per_cm3": 1.1e+21, "valence_top_at": "Γ", "distance_to_the_next_valence_band_of_its_spin_eV": 1.64, "distance_to_the_valence_top_of_the_other_spin_eV": 1.67}, "ground_state": {"method": "r²SCAN+rVV10", "program": "dft", "energy_above_hull_meV_per_atom": 78, "magnetic_order": "ferromagnetic", "kind_of_order_is_decided_in_this_method": false}, "notes_on_the_results": {"notes": ["Holes, whose edge lies at Γ: 120 mₑ in the ab plane and 41.6 along c, with a harmonic mean of 74. Their density-of-states mass, that of one band with both spins which would hold as many carriers as all their valleys do, is 12.5 mₑ. At the edge's own wavevector, the next band of its spin lies 1.81 eV lower. Among the states within 0.1 eV of the edge, that vertical distance falls to about 1.64 eV. The other spin's edge lies about 1.67 eV lower.", "HSE06 puts the conduction bottom at zone-boundary point k = (0, 0, 1.5), so the electrons' masses may differ from these.", "The gap of these bands, 1.18 eV, is well under HSE06's, 3.10, so their edges may be other states than the real ones, or have other shapes.", "The remaining notes are on the crystal's structure and ground state.", "The ground state's moments on protactinium are the spins alone, without the orbital moments that spin–orbit coupling brings. The real moments on protactinium, and their order, may be quite different, or they may vanish.", "The magnetic order is undecided, since the lowest states are too close to rank with confidence. The spins lie 7.5 Å or more apart and hardly couple, so they would be paramagnetic at all but the lowest temperatures.", "The gap depends on the order: in r²SCAN+rVV10 and on the same k-points, another state, with opposed spins and no net moment, has a gap that is 0.08 eV wider."], "on_the_method": {"known_error": "We have no test on magnets or on bands as narrow as its electrons' and holes', whose masses depend strongly on the functional, and whose real carriers often hop as small polarons."}}, "run_times": {"this_property": ["r²SCAN+rVV10 single point with band energies, 5 runs (9 atoms, 128 k-points, spin-polarised): from 11 s (bands at 40 k-points) to 45 s (bands at 320 k-points) on 16 vCPUs, summing to 1.8 min.", "BoltzTraP2, band interpolation and Boltzmann transport (9 atoms, 11 bands, 309 irreducible k-points): 8 s on 4 vCPUs (AMD EPYC).", "Together these used 30 vCPU-minutes."]}}